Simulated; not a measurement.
{"formula": "ZnVO(PO4)", "space_group": "C2/c", "property": "magnetic ordering temperature, exchange couplings and magnons", "method": {"name": "r²SCAN+U (U = 1 eV on V) fit to collinear orders' energies, with a classical Monte Carlo", "program": "The DFT code and UppASD 6.0.2", "known_error": "On oxides and fluorides with a U it was mostly too low, and came within a quarter of the measured ordering temperature for 7 of 9 in our first test but only 1 of 11 in a second, where it gave 0.1 to 2 times the measured one, and it was far too high for a ferromagnetic iodide."}, "notes": ["The couplings are from the energies of collinear orders, with the relaxed crystal held. 16 runs were made, in cells of up to 32 atoms. The k-meshes have 30 to 63 points.", "The magnons are from linear spin-wave theory without anisotropy.", "The Curie–Weiss temperature is much rougher than an ordering temperature, and can have the wrong sign where couplings compete.", "A coupling's neighbours are the number of such pairs that an atom of its first site has, on average.", "With the same couplings, quantum spins S would have mean-field and Curie–Weiss temperatures (S + 1)/S times as large as these classical ones.", "With a U the couplings and magnons may still be too strong. Classical spins order too low, which can hide that in the temperature.", "The remaining notes are on the crystal's structure and ground state.", "In our tests on oxides, the gap in r²SCAN with a U missed measured ones by 0.5 eV on average, and was about as often too wide as too narrow.", "r²SCAN+U can choose the wrong magnetic order, or give one to a crystal that really has none."], "caution": "Some of these results are doubtful; see the notes after them.", "structure": {"cell": {"a": 7.268, "b": 8.1, "c": 7.074, "beta": 118.06}, "sites": [["Zn", "4e", 0, 0.3139, 0.25], ["V", "4a", 0, 0, 0], ["P", "4e", 0, 0.6428, 0.25], ["O", "4e", 0, 0.0865, 0.25], ["O", "8f", 0.0209, 0.2521, 0.5819], ["O", "8f", 0.1831, 0.4841, 0.8541]], "relaxed_in": "r²SCAN+U (U = 1 eV on V)", "starting_structure": "a calculated one from the Materials Project"}, "values": {"neel_temperature_K": 16, "mean_field_temperature_K": 70, "curie_weiss_temperature_K": 64, "model_keeps_the_order": true, "magnon_bandwidth_meV": 36, "fastest_magnon_speed_km_per_s": 2.1, "slowest_magnon_speed_km_per_s": 0.08, "mean_spins_with_what_they_induce_μB": {"V": 2.0}, "chief_couplings": [{"pair": "V–V", "distance_Å": 3.54, "neighbours": 2, "spins": "parallel", "J_meV": 8.8}, {"pair": "V–V", "distance_Å": 5.44, "neighbours": 2, "spins": "opposed", "J_meV": -0.45}, {"pair": "V–V", "distance_Å": 5.44, "neighbours": 2, "spins": "opposed", "J_meV": -0.06}, {"pair": "V–V", "distance_Å": 5.48, "neighbours": 4, "spins": "opposed", "J_meV": 0.04}, {"pair": "V–V", "distance_Å": 6.42, "neighbours": 2, "spins": "parallel", "J_meV": -0.1}, {"pair": "V–V", "distance_Å": 7.07, "neighbours": 2, "spins": "parallel", "J_meV": -0.05}]}, "ground_state": {"method": "r²SCAN+U", "program": "dft", "energy_above_hull_meV_per_atom": 24, "magnetic_order": "antiferromagnetic"}, "notes_on_the_results": {"notes": ["They are fitted to E = −Σ J e·e over pairs of unit vectors, so a positive J favours parallel spins. There are 7 couplings, out to 7.3 Å, which take in those of longer bonds. Of the couplings, 1 is too small to tell from none, and taken as none. The fit misses the energies by 0.02 meV per spin, where those energies span 18 meV per spin.", "All of one atom's couplings add up to: V +18.2 meV. In such a sum each counts as positive where it favours this order. In the model, parallel spins lie 0.88 meV per spin above this order, with the structure held.", "In the model this order is stable against every small turn, so no spiral, canting or other order lies lower.", "In one direction its order has next to no stiffness, since its layers or chains are hardly coupled or since couplings cancel, and a lone layer or chain of such spins never quite orders. So the Monte Carlo's figure is only an estimate: the temperature at which the order spreads across the finite sample that was simulated, or across one of its layers. Whether and where the real crystal orders would depend on its anisotropy and on quantum fluctuations, which are left out."]}, "run_times": {"this_property": ["r²SCAN+U single point, 15 runs (spin-polarised): from 9 s to 23 s (both of those: 32 atoms, 30 k-points) on 16 vCPUs (AMD EPYC), summing to 3.7 min.", "r²SCAN+U single point (16 atoms, 63 k-points, spin-polarised): 16 s on 4 vCPUs (AMD EPYC).", "UppASD, classical Heisenberg Monte Carlo temperature scan with the model's ground state and spin waves (4 spins and 28 couplings per cell, supercells of some thousands of spins): 39 s on 16 vCPUs (AMD EPYC).", "Together these used 71 vCPU-minutes."]}}